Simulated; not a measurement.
{"formula": "Ba2YTaO6", "space_group": "Fm-3m", "property": "permittivity and refractive index", "units": {}, "notes": ["The starting structure is a calculated one from the Materials Project, with 10 atoms in the primitive cell.", "A method without structure_from relaxed the crystal itself. Its time sums all of its runs on this crystal, with any search of magnetic orders. A method with structure_from starts from that ground state, whose runs its time leaves out, and so does one with relaxed_again_from, which then relaxes the crystal by its own method. Runs on elements and free atoms, which many crystals share, are mostly left out too. Machines differ, so like runs' times can differ severalfold. K-points are counted before symmetry."], "caution": "Some of these results are doubtful; see the notes after them.", "calculated": {"the local density approximation": [{"method": "LDA", "program": "our DFT code", "structure_from": "LDA", "calculation": "the dielectric response", "qualified_as": {"refractive index": "of the electrons alone, at long wavelengths", "birefringence": "of the electrons alone, at long wavelengths; in size"}, "caution": "Some of these results are doubtful; see the notes after them.", "values": {"electronic permittivity": 4.68, "refractive index": 2.16, "birefringence": 0.0}, "vCPU_hours": 0.034, "longest_run": "Our DFT code, LDA DFPT Γ-point phonons, permittivity and Born charges with their ground state (10 atoms, 4×4×4 k-mesh, 4×4×4 k-mesh for the density and further k-points of its own for the field's response): 31 s on 4 vCPUs (Intel Xeon)", "notes_on_the_results": {"notes": ["A vibration at Γ is imaginary, at 109i cm⁻¹, so in LDA the crystal would distort, unless zero-point motion or heat holds it."]}}], "GGAs": [{"method": "BLYP", "program": "our DFT code", "structure_from": "BLYP", "calculation": "the dielectric response", "qualified_as": {"refractive index": "of the electrons alone, at long wavelengths", "birefringence": "of the electrons alone, at long wavelengths; in size"}, "caution": "Some of these results are doubtful; see the notes after them.", "values": {"electronic permittivity": 4.47, "refractive index": 2.11, "birefringence": 0.0}, "vCPU_hours": 0.038, "longest_run": "Our DFT code, BLYP DFPT Γ-point phonons, permittivity and Born charges with their ground state (10 atoms, 4×4×4 k-mesh, 4×4×4 k-mesh for the density and further k-points of its own for the field's response): 34 s on 4 vCPUs (Intel Xeon)", "notes_on_the_results": {"notes": ["A vibration at Γ is imaginary, at 81i cm⁻¹, so in BLYP the crystal would distort, unless zero-point motion or heat holds it."]}}, {"method": "PBE", "program": "our DFT code", "structure_from": "PBE", "calculation": "the dielectric response", "qualified_as": {"refractive index": "of the electrons alone, at long wavelengths", "birefringence": "of the electrons alone, at long wavelengths; in size"}, "caution": "Some of these results are doubtful; see the notes after them.", "values": {"electronic permittivity": 4.6, "refractive index": 2.14, "birefringence": 0.0}, "vCPU_hours": 0.1, "longest_run": "Our DFT code, PBE DFPT Γ-point phonons, permittivity and Born charges with their ground state (10 atoms, 4×4×4 k-mesh, 4×4×4 k-mesh for the field's response in a reduced basis): 91 s on 4 vCPUs (Intel Xeon)", "notes_on_the_results": {"notes": ["A vibration at Γ is imaginary, at 86i cm⁻¹, so in PBE the crystal would distort, unless zero-point motion or heat holds it."]}}, {"method": "PBEsol", "program": "our DFT code", "structure_from": "PBEsol", "calculation": "the dielectric response", "qualified_as": {"refractive index": "of the electrons alone, at long wavelengths", "birefringence": "of the electrons alone, at long wavelengths; in size"}, "caution": "Some of these results are doubtful; see the notes after them.", "values": {"electronic permittivity": 4.68, "refractive index": 2.16, "birefringence": 0.0}, "vCPU_hours": 0.036, "longest_run": "Our DFT code, PBEsol DFPT Γ-point phonons, permittivity and Born charges with their ground state (10 atoms, 4×4×4 k-mesh, 4×4×4 k-mesh for the density and further k-points of its own for the field's response): 32 s on 4 vCPUs (Intel Xeon)", "notes_on_the_results": {"notes": ["A vibration at Γ is imaginary, at 100i cm⁻¹, so in PBEsol the crystal would distort, unless zero-point motion or heat holds it."]}}, {"method": "revPBE", "program": "our DFT code", "structure_from": "revPBE", "calculation": "the dielectric response", "qualified_as": {"refractive index": "of the electrons alone, at long wavelengths", "birefringence": "of the electrons alone, at long wavelengths; in size"}, "caution": "Some of these results are doubtful; see the notes after them.", "values": {"electronic permittivity": 4.56, "refractive index": 2.14, "birefringence": 0.0}, "vCPU_hours": 0.038, "longest_run": "Our DFT code, revPBE DFPT Γ-point phonons, permittivity and Born charges with their ground state (10 atoms, 4×4×4 k-mesh, 4×4×4 k-mesh for the density and further k-points of its own for the field's response): 34 s on 4 vCPUs (Intel Xeon)", "notes_on_the_results": {"notes": ["A vibration at Γ is imaginary, at 79i cm⁻¹, so in revPBE the crystal would distort, unless zero-point motion or heat holds it."]}}, {"method": "RPBE", "program": "our DFT code", "structure_from": "RPBE", "calculation": "the dielectric response", "qualified_as": {"refractive index": "of the electrons alone, at long wavelengths", "birefringence": "of the electrons alone, at long wavelengths; in size"}, "caution": "Some of these results are doubtful; see the notes after them.", "values": {"electronic permittivity": 4.55, "refractive index": 2.13, "birefringence": 0.0}, "vCPU_hours": 0.038, "longest_run": "Our DFT code, RPBE DFPT Γ-point phonons, permittivity and Born charges with their ground state (10 atoms, 4×4×4 k-mesh, 4×4×4 k-mesh for the density and further k-points of its own for the field's response): 34 s on 4 vCPUs (Intel Xeon)", "notes_on_the_results": {"notes": ["A vibration at Γ is imaginary, at 76i cm⁻¹, so in RPBE the crystal would distort, unless zero-point motion or heat holds it."]}}], "GGAs with dispersion forces": [{"method": "PBE+D3", "program": "our DFT code", "structure_from": "PBE+D3", "calculation": "the dielectric response", "qualified_as": {"refractive index": "of the electrons alone, at long wavelengths", "birefringence": "of the electrons alone, at long wavelengths; in size"}, "values": {"electronic permittivity": 4.6, "refractive index": 2.15, "birefringence": 0.0}, "vCPU_hours": 0.098, "longest_run": "Our DFT code, PBE+D3 DFPT Γ-point phonons, permittivity and Born charges with their ground state (10 atoms, 4×4×4 k-mesh, 4×4×4 k-mesh for the field's response in a reduced basis): 88 s on 4 vCPUs (Intel Xeon)", "notes_on_the_results": {"notes": ["A vibration at Γ is imaginary, at 95i cm⁻¹, so in PBE+D3 the crystal would distort, unless zero-point motion or heat holds it."]}}, {"method": "revPBE+D3", "program": "our DFT code", "structure_from": "revPBE+D3", "calculation": "the dielectric response", "qualified_as": {"refractive index": "of the electrons alone, at long wavelengths", "birefringence": "of the electrons alone, at long wavelengths; in size"}, "caution": "Some of these results are doubtful; see the notes after them.", "values": {"electronic permittivity": 4.58, "refractive index": 2.14, "birefringence": 0.0}, "vCPU_hours": 0.037, "longest_run": "Our DFT code, revPBE+D3 DFPT Γ-point phonons, permittivity and Born charges with their ground state (10 atoms, 4×4×4 k-mesh, 4×4×4 k-mesh for the density and further k-points of its own for the field's response): 33 s on 4 vCPUs (Intel Xeon)", "notes_on_the_results": {"notes": ["A vibration at Γ is imaginary, at 95i cm⁻¹, so in revPBE+D3 the crystal would distort, unless zero-point motion or heat holds it."]}}], "meta-GGAs": [{"method": "r²SCAN", "program": "our DFT code", "structure_from": "r²SCAN", "calculation": "the dielectric response", "qualified_as": {"refractive index": "of the electrons alone, at long wavelengths", "birefringence": "of the electrons alone, at long wavelengths; in size"}, "caution": "Some of these results are doubtful; see the notes after them.", "values": {"electronic permittivity": 4.26, "refractive index": 2.06, "birefringence": 0.0}, "vCPU_hours": 0.044, "longest_run": "Our DFT code, r²SCAN DFPT Γ-point phonons, permittivity and Born charges with their ground state (10 atoms, 4×4×4 k-mesh, 4×4×4 k-mesh for the density and further k-points of its own for the field's response): 40 s on 4 vCPUs (Intel Xeon)", "notes_on_the_results": {"notes": ["A vibration at Γ is imaginary, at 74i cm⁻¹, so in r²SCAN the crystal would distort, unless zero-point motion or heat holds it."]}}, {"method": "r²SCAN", "program": "VASP 6.6.1", "structure_from": "r²SCAN", "calculation": "the dielectric response", "qualified_as": {"refractive index": "of the electrons alone, at long wavelengths", "birefringence": "of the electrons alone, at long wavelengths; in size"}, "notes": ["VASP calculated the response to a field from finite fields, and the vibrations at Γ from displacements in r²SCAN, for the crystal as our DFT code relaxed it."], "caution": "Some of these results are doubtful; see the notes after them.", "values": {"electronic permittivity": 4.25, "refractive index": 2.06, "birefringence": 0.0}, "notes_on_the_results": {"notes": ["A vibration at Γ is imaginary, at 74i cm⁻¹, so in r²SCAN the crystal would distort, unless zero-point motion or heat holds it."]}}, {"method": "r²SCAN", "program": "our DFT code", "structure_from": "r²SCAN+rVV10", "calculation": "the dielectric response", "qualified_as": {"refractive index": "of the electrons alone, at long wavelengths", "birefringence": "of the electrons alone, at long wavelengths; in size"}, "values": {"electronic permittivity": 4.26, "refractive index": 2.06, "birefringence": 0.0}, "vCPU_hours": 0.07, "longest_run": "Our DFT code, r²SCAN DFPT permittivity and Born charges with their ground state (10 atoms, 4×4×4 k-mesh, 4×4×4 k-mesh for the density and further k-points of its own for the field's response): 15 s on 4 vCPUs (Intel Xeon)", "notes_on_the_results": {"notes": ["A vibration at Γ is imaginary, at 78i cm⁻¹, so in r²SCAN+rVV10 the crystal would distort, unless zero-point motion or heat holds it."]}}, {"method": "r²SCAN", "program": "our DFT code", "structure_from": "r²SCAN+D4", "calculation": "the dielectric response", "qualified_as": {"refractive index": "of the electrons alone, at long wavelengths", "birefringence": "of the electrons alone, at long wavelengths; in size"}, "caution": "Some of these results are doubtful; see the notes after them.", "values": {"electronic permittivity": 4.26, "refractive index": 2.06, "birefringence": 0.0}, "vCPU_hours": 0.061, "longest_run": "Our DFT code, r²SCAN+D4 finite-difference Γ-point phonons with their ground state (10 atoms, 4×4×4 k-mesh): 41 s on 4 vCPUs (Intel Xeon)", "notes_on_the_results": {"notes": ["A vibration at Γ is imaginary, at 78i cm⁻¹, so in r²SCAN+D4 the crystal would distort, unless zero-point motion or heat holds it."]}}, {"method": "r²SCAN+D3", "program": "our DFT code", "structure_from": "r²SCAN+D3", "calculation": "the dielectric response", "qualified_as": {"refractive index": "of the electrons alone, at long wavelengths", "birefringence": "of the electrons alone, at long wavelengths; in size"}, "caution": "Some of these results are doubtful; see the notes after them.", "values": {"electronic permittivity": 4.26, "refractive index": 2.06, "birefringence": 0.0}, "vCPU_hours": 0.047, "longest_run": "Our DFT code, r²SCAN+D3 DFPT Γ-point phonons, permittivity and Born charges with their ground state (10 atoms, 4×4×4 k-mesh, 4×4×4 k-mesh for the density and further k-points of its own for the field's response): 42 s on 4 vCPUs (Intel Xeon)", "notes_on_the_results": {"notes": ["A vibration at Γ is imaginary, at 78i cm⁻¹, so in r²SCAN+D3 the crystal would distort, unless zero-point motion or heat holds it."]}}], "hybrid functionals": [{"method": "B3LYP", "program": "our DFT code", "structure_from": "B3LYP", "calculation": "the dielectric response", "qualified_as": {"refractive index": "of the electrons alone, at long wavelengths", "birefringence": "of the electrons alone, at long wavelengths; in size"}, "caution": "Some of these results are doubtful; see the notes after them.", "values": {"electronic permittivity": 4.02, "refractive index": 2.0, "birefringence": 0.0}, "vCPU_hours": 1.2, "longest_run": "Our DFT code, B3LYP DFPT Γ-point phonons with their ground state (10 atoms, 4×4×4 k-mesh): 3.3 min on 16 vCPUs (AMD EPYC)", "notes_on_the_results": {"notes": ["A vibration at Γ is imaginary, at 74i cm⁻¹, so in B3LYP the crystal would distort, unless zero-point motion or heat holds it."]}}, {"method": "HSE06", "program": "our DFT code", "structure_from": "HSE06", "calculation": "the dielectric response", "qualified_as": {"refractive index": "of the electrons alone, at long wavelengths", "birefringence": "of the electrons alone, at long wavelengths; in size"}, "caution": "Some of these results are doubtful; see the notes after them.", "values": {"electronic permittivity": 4.05, "refractive index": 2.01, "birefringence": 0.0}, "vCPU_hours": 1.5, "longest_run": "Our DFT code, HSE06 DFPT permittivity and Born charges with their ground state (10 atoms, 16 k-points, 32-point k-mesh for the field's response in a reduced basis, 2×2×2 k-mesh for the exact exchange in that response): 3.6 min on 16 vCPUs (AMD EPYC)", "notes_on_the_results": {"notes": ["A vibration at Γ is imaginary, at 79i cm⁻¹, so in HSE06 the crystal would distort, unless zero-point motion or heat holds it."]}}, {"method": "HSE06+D3", "program": "our DFT code", "structure_from": "HSE06+D3", "calculation": "the dielectric response", "qualified_as": {"refractive index": "of the electrons alone, at long wavelengths", "birefringence": "of the electrons alone, at long wavelengths; in size"}, "values": {"electronic permittivity": 4.07, "refractive index": 2.02, "birefringence": 0.0}, "vCPU_hours": 1.3, "longest_run": "Our DFT code, HSE06 DFPT permittivity and Born charges with their ground state (10 atoms, 16 k-points, 32-point k-mesh for the field's response in a reduced basis, 2×2×2 k-mesh for the exact exchange in that response): 3.1 min on 16 vCPUs (AMD EPYC)", "notes_on_the_results": {"notes": ["A vibration at Γ is imaginary, at 92i cm⁻¹, so in HSE06+D3 the crystal would distort, unless zero-point motion or heat holds it."]}}, {"method": "HSEsol", "program": "our DFT code", "structure_from": "HSEsol", "calculation": "the dielectric response", "qualified_as": {"refractive index": "of the electrons alone, at long wavelengths", "birefringence": "of the electrons alone, at long wavelengths; in size"}, "values": {"electronic permittivity": 4.11, "refractive index": 2.03, "birefringence": 0.0}, "vCPU_hours": 1.8, "longest_run": "Our DFT code, HSEsol DFPT permittivity and Born charges with their ground state (10 atoms, 16 k-points, 32-point k-mesh for the field's response in a reduced basis, 2×2×2 k-mesh for the exact exchange in that response): 3.4 min on 16 vCPUs (AMD EPYC)", "notes_on_the_results": {"notes": ["A vibration at Γ is imaginary, at 89i cm⁻¹, so in HSEsol the crystal would distort, unless zero-point motion or heat holds it."]}}, {"method": "PBE0", "program": "our DFT code", "structure_from": "PBE0", "calculation": "the dielectric response", "qualified_as": {"refractive index": "of the electrons alone, at long wavelengths", "birefringence": "of the electrons alone, at long wavelengths; in size"}, "caution": "Some of these results are doubtful; see the notes after them.", "values": {"electronic permittivity": 4.03, "refractive index": 2.01, "birefringence": 0.0}, "vCPU_hours": 1.0, "longest_run": "Our DFT code, PBE0 DFPT Γ-point phonons with their ground state (10 atoms, 4×4×4 k-mesh): 3.0 min on 16 vCPUs (AMD EPYC)", "notes_on_the_results": {"notes": ["A vibration at Γ is imaginary, at 78i cm⁻¹, so in PBE0 the crystal would distort, unless zero-point motion or heat holds it."]}}, {"method": "r²SCAN0", "program": "our DFT code", "structure_from": "r²SCAN0", "calculation": "the dielectric response", "qualified_as": {"refractive index": "of the electrons alone, at long wavelengths", "birefringence": "of the electrons alone, at long wavelengths; in size"}, "values": {"electronic permittivity": 3.87, "refractive index": 1.97, "birefringence": 0.0}, "vCPU_hours": 1.3, "longest_run": "Our DFT code, r²SCAN0 DFPT Γ-point phonons with their ground state (10 atoms, 4×4×4 k-mesh): 3.2 min on 16 vCPUs (AMD EPYC)", "notes_on_the_results": {"notes": ["A vibration at Γ is imaginary, at 66i cm⁻¹, so in r²SCAN0 the crystal would distort, unless zero-point motion or heat holds it."]}}, {"method": "r²SCANh", "program": "our DFT code", "structure_from": "r²SCANh", "calculation": "the dielectric response", "qualified_as": {"refractive index": "of the electrons alone, at long wavelengths", "birefringence": "of the electrons alone, at long wavelengths; in size"}, "values": {"electronic permittivity": 4.08, "refractive index": 2.02, "birefringence": 0.0}, "vCPU_hours": 1.3, "longest_run": "Our DFT code, r²SCANh DFPT Γ-point phonons with their ground state (10 atoms, 4×4×4 k-mesh): 3.1 min on 16 vCPUs (AMD EPYC)", "notes_on_the_results": {"notes": ["A vibration at Γ is imaginary, at 70i cm⁻¹, so in r²SCANh the crystal would distort, unless zero-point motion or heat holds it."]}}]}, "notes_on_the_results": {"notes_on_several_methods": [{"methods": "all", "note": "The static permittivity is too unsure to count as a result."}]}}